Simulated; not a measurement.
{"material": "amorphous Zr₇₈Ta₂₂ oxide", "nominal_atomic_percent": {"O": 67.85, "Ta": 7.07, "Zr": 25.08}, "how_its_cells_were_made": "The learned potential PET-MAD-S 1.6 cooled 6 melts of about 100 atoms (starting temperature 3500 to 4000 K) at 77 to 88 K/ps, with its pressure corrected to DFT's, to 45% of their starting temperature, and then to 300 K in a few ps. VASP, in r²SCAN+rVV10 without spin, then relaxed each glass's atoms and volume at 0 K. Springs kept the hot anions from pairing. So fast a quench leaves more disorder than a real glass has, and the composition may really crystallise or unmix.", "cell": "Number 5 of 6. One cell's values scatter about the glass's.", "atoms_in_the_cell": {"O": 70, "Ta": 8, "Zr": 25}, "structure": {"method": "A learned potential's quench, last relaxed in r²SCAN+rVV10 by our DFT code.", "cubic_cell_side_angstrom": 10.943, "positions_angstrom": {"O": [[10.7, 2.35, 9.05], [3.47, 7.4, 3.82], [7.25, 5.89, 4.49], [0.96, 5.0, 8.38], [0.82, 3.39, 4.37], [7.11, 3.49, 6.47], [0.02, 4.53, 10.76], [4.49, 4.97, 3.75], [9.91, 0.28, 3.12], [7.79, 10.63, 4.91], [3.42, 9.84, 2.71], [4.37, 9.22, 7.95], [9.02, 2.34, 4.78], [10.87, 10.49, 5.85], [5.11, 7.19, 1.86], [4.41, 1.68, 10.47], [9.89, 10.56, 8.98], [8.45, 0.77, 7.18], [4.46, 4.37, 1.28], [5.43, 7.92, 5.47], [2.41, 3.51, 6.93], [9.5, 8.84, 2.42], [6.27, 2.66, 0.83], [10.48, 3.05, 2.19], [4.52, 3.96, 6.02], [8.35, 5.71, 6.85], [0.91, 8.26, 3.75], [0.68, 1.68, 6.53], [10.49, 6.25, 1.91], [1.83, 4.84, 1.46], [10.0, 8.25, 7.87], [7.21, 3.47, 3.38], [2.98, 6.72, 8.81], [2.86, 1.27, 8.3], [5.43, 1.89, 4.79], [3.29, 2.7, 3.67], [1.91, 9.96, 9.08], [7.2, 9.17, 7.27], [10.13, 4.07, 6.67], [8.66, 8.1, 10.72], [4.13, 10.23, 10.77], [7.1, 8.36, 3.19], [3.2, 6.06, 6.02], [0.51, 9.59, 0.62], [1.79, 5.66, 3.79], [4.94, 3.29, 8.45], [2.8, 7.14, 0.43], [6.15, 9.75, 1.49], [4.71, 1.22, 2.21], [0.52, 6.62, 6.13], [3.22, 4.35, 9.89], [2.24, 8.98, 6.16], [7.88, 6.43, 1.6], [7.86, 3.02, 8.87], [8.55, 4.12, 0.63], [9.1, 8.22, 5.1], [5.02, 10.24, 4.73], [9.33, 1.53, 0.24], [8.72, 5.58, 9.17], [9.86, 5.32, 4.05], [5.76, 0.6, 7.0], [0.05, 6.94, 9.86], [7.36, 0.84, 1.97], [6.95, 0.41, 10.14], [6.21, 4.92, 9.93], [1.45, 0.49, 3.54], [3.06, 0.71, 5.88], [1.67, 1.4, 0.19], [5.6, 7.75, 10.14], [5.64, 5.72, 7.45]], "Ta": [[1.88, 7.45, 5.16], [5.56, 9.57, 6.59], [7.26, 4.66, 8.22], [2.83, 0.49, 10.01], [4.99, 3.62, 10.5], [0.36, 4.75, 2.8], [0.52, 3.26, 7.59], [5.77, 0.56, 0.65]], "Zr": [[0.44, 9.79, 2.57], [5.24, 3.12, 2.91], [10.23, 6.26, 7.73], [10.34, 8.93, 9.99], [8.07, 10.18, 2.99], [8.33, 2.68, 1.84], [8.48, 4.37, 5.2], [8.59, 1.16, 9.18], [2.72, 4.15, 4.9], [3.46, 6.07, 2.17], [3.82, 8.29, 9.75], [4.93, 8.7, 3.36], [1.65, 10.72, 7.02], [0.04, 2.58, 0.16], [7.3, 1.49, 5.67], [3.68, 5.02, 7.86], [6.76, 7.88, 0.8], [4.36, 2.07, 6.83], [1.69, 5.73, 10.36], [5.45, 5.93, 5.39], [9.31, 5.91, 0.18], [9.12, 9.59, 6.55], [3.55, 0.56, 3.82], [10.9, 1.45, 4.56], [8.82, 7.12, 3.44]]}}, "density": {"method": "The volume that VASP's r²SCAN+rVV10 gave after the learned potential's quench.", "known_error": "It was 4% from the measured density (root mean square) in 45 oxide glasses and dense films.", "g_per_cm3": 6.14}, "thermal_conductivity": {"method": "Calculated by the harmonic theory of Allen and Feldman, in r²SCAN+rVV10 without spin, by our plane-wave PAW DFT code. That relaxed the cell's atoms again at its volume, to 0.003 eV/Å, and found its force constants by perturbation theory, at 500 eV and Γ. They were interpolated to 4×4×4 wavevectors, with the long-ranged forces of the Born charges. A mode's diffusivity sums its couplings to the others by the heat flux, and we gave that sum's delta function a Gaussian's standard deviation of 1.1 meV, which is four spacings of the lower half of the modes. The modes have Bose–Einstein statistics, and the structure is frozen at every temperature. Anharmonicity, the long free paths of sound waves, any electrons' heat and a film's interfaces are left out.", "known_error": "It usually reads low, and it failed its check on films. For about 55 bulk oxide glasses at room temperature, it gave a median 0.8 of the measured value, and 0.65 to 1.1 for eight in ten. About a quarter of those were measured as diffusivities, which we multiplied by our own heat capacities. For 19 oxide and nitride films the median was 0.8 too, but that range was 0.5 to 1.6, and it predicted the changes between one laboratory's films no better than assuming none. In–Zn and In–Ga–Zn oxides read 0.45 to 0.75, and no oxide of Hf or Zr could be checked. Other temperatures are nearly unchecked, and the cold values can be much lower still, as Si₃N₄'s was at 100 K.", "at_300_k_w_per_m_k": 0.941, "along_x_y_and_z_at_300_k_w_per_m_k": [0.954, 0.948, 0.922], "by_temperature_w_per_m_k": {"100 K": 0.452, "150 K": 0.639, "200 K": 0.774, "250 K": 0.871, "300 K": 0.941, "400 K": 1.03, "500 K": 1.08, "600 K": 1.11}}, "dielectric_response": {"method": "Perturbation theory in r²SCAN+rVV10 by our DFT code, on a shifted 2×2×2 mesh, with the ions' part from the harmonic modes at Γ. One soft mode can dominate that part in a cell.", "known_error": "These weren't themselves checked against measurements. In 356 oxide cells both constants were a median 2% above those of a method in VASP, whose static constant erred by about 25% against measured oxides. That one was 1.6 to 1.8 times too high for five of nine films with much La or Zr, and only 0.4 to 0.6 of the four highest measured constants, those of Nb₂O₅, SrTa₂O₆, LaLuO₃ and a bismuth borate.", "electronic_dielectric_constant": 4.64, "static_dielectric_constant": 21.5, "mean_born_charges_e": {"O": -2.57, "Ta": 5.99, "Zr": 5.27}}, "run_times": ["r²SCAN+rVV10 relaxation, perturbation theory with a field and Allen–Feldman sums in our DFT code (103 atoms): 592 s on 16 vCPUs (AMD EPYC)."]}